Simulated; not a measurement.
{"formula": "In2O3", "space_group": "Ia-3", "property": "point defect", "of": {"defect": "Ga on In's site", "site": ["In", "8a", 0, 0, 0]}, "method": {"name": "r²SCAN supercell at one k-point, searched from several starting structures in PBEsol, corrected for its size, and set against HSE06's band edges, with the energies of the states that are stable or nearly so from a larger supercell of 160 atoms", "program": "VASP 6.6.1, with our DFT code for the band edges and the permittivity, and pydefect 0.10.1 for the correction", "known_error": "This sort of defect wasn't checked systematically, but donors' levels deeper than 0.1 eV were 0.4 eV from measured ones on average, and anion vacancies' 0.6 eV; formation energies were 0.5 eV off for Schottky and Frenkel pairs, nearly all in halides, and a like calculation of neutral oxygen vacancies was 0.8 eV off; those tests had no larger supercell."}, "notes": ["O₂ is taken as no richer than at 1000 K and 1 bar, and all else is at 0 K.", "The remaining notes are on the crystal's structure and ground state.", "The gap of an oxide of Zn, Cd, In or tetravalent Sn in r²SCAN is often half the real one."], "caution": "Some of these results are doubtful; see the notes after them.", "values": {"host_band_gap_eV": 2.6, "stable_charges": [0], "further_charges_may_be_stable": true, "transition_levels": [], "formation_energy_with_fermi_level_at_valence_band_top_eV": {"0": 0.38}, "formation_energy_with_fermi_level_in_mid_gap_eV": 0.38, "growth_for_these_energies": {"favours_the_defect": "most", "chemical_potentials_from_elements_at_0_K_eV": {"Ga": -0.63, "In": -0.03}, "in_equilibrium_with": ["solid InGaO₃ from the Materials Project"]}}, "structure": {"cell": {"a": 10.158}, "sites": [["In", "8a", 0, 0, 0], ["In", "24d", 0.2839, 0, 0.25], ["O", "48e", 0.0954, 0.1402, 0.6321]], "relaxed_in": "r²SCAN", "starting_structure": "a measured one from the Crystallography Open Database"}, "ground_state": {"method": "r²SCAN", "program": "our DFT code", "energy_above_hull_meV_per_atom": 0, "magnetic_order": "none"}, "notes_on_the_results": {"notes": ["Charges from +2 to −2 were calculated, in a supercell of 80 atoms whose images lie 10.2 Å apart. There, at one mean-value k-point, away from Γ, VASP relaxed 41 defect structures with PBEsol, and then, with r²SCAN, the best at each charge that the defect held. A relaxation stops, often at its first step in the second functional, once it is predicted to gain under 4 meV more in the first or 8 meV in the second, and that gain is counted. One that runs out of steps may have up to 50 meV left. The size correction (after Kumagai and Oba) uses a static permittivity of 10.5. Each of two sites of In had its own search through the charges. The numbers here are for the site In1, on which the defect costs least in r²SCAN, to within 0.1 eV, in mid-gap.", "Aligned by the mean electrostatic potential, HSE06's valence-band top lies 0.72 eV below r²SCAN's, and its conduction-band bottom 0.21 eV above r²SCAN's, whose gap is 1.66 eV with the supercell's settings. Unless it is said below, a deep level stays put while those edges move, so its depth changes by that edge's shift.", "With r²SCAN, VASP also relaxed the states that are stable or nearly so in a larger supercell, of 160 atoms whose images lie 14.4 Å apart, and corrected them likewise. That changed their energies by −0.11 eV at +2, −0.03 eV at +1 with the hole trapped and −0.01 eV at 0. The results include those changes, while the structures, the relaxation that follows a capture and any other state's energy are the first cell's. Counting from the valence-band top, the first cell alone gave (+2/+1) unsettled at 0.02 eV; (+1/0) at 0.39 eV. Not all of that is settled.", "The charges' crossing (+2/0) lies 0.26 eV above the valence-band top.", "At a charge of 0, it has 6 O at 2.04 Å, where In had 6 O at 2.18 Å. At a charge of +2, it has 6 O at 1.90 to 2.26 Å, where In had 6 O at 2.18 Å, and lies 0.3 Å off the site, and one O atom has moved 1.4 Å off its site. At a charge of +1 the defect has the localised hole. 50% of its orbital is on one O, with 26% in all on two more O nearby. The first O's bond to Ga, of 2.03 Å, lengthens by 0.03 Å, and its 3 bonds to In, of 2.16 to 2.24 Å, lengthen by between 0.06 and 0.15 Å.", "The following capture's numbers are only for information, and aren't settled, since the energy of one of its two charges isn't. At a charge of +1 the defect can capture an electron from the conduction-band bottom, which frees 2.18 eV. The atoms then move, by 2.0 amu^½ Å in mass-weighted distance, and give 0.70 eV to phonons, so the emission peaks at 1.48 eV. Of that relaxation, 0.23 eV is the correction for the cell's size, mostly for the ions' polarisation beyond it. The motion and its forces are only those within the cell. By the forces that set off that motion, the phonons' mean energy is 50 meV, and so the Huang–Rhys factor is 14. That makes the band 0.44 eV wide at half its height in the cold, and 0.51 eV at 300 K. The two states' parabolas cross 0.78 eV up, which is the classical barrier to capture without light. Any error in HSE06's gap passes into these energies.", "The levels on the other site are only for information, and are from r²SCAN's energies in the first supercell, counted from HSE06's valence-band top. On In2 it costs 0.11 eV more in mid-gap, and has (+2/0) at 0.61 eV.", "A hole traps itself beside it by 0.41 eV, and in the perfect crystal by 0.34 eV, so the defect hardly binds it, and the energy and levels at a charge of +1 aren't counted. Whether a charge more positive than 0 is stable isn't known, since that turns on an energy that this method can't give.", "These numbers aren't settled, and are only for information. With the Fermi level at the valence-band top, the formation energy came out at −0.14 eV at a charge of +2 and −0.03 eV at +1. A localised carrier's energy is from an orbital of the distorted cell without it, and moves with its band edge from r²SCAN to HSE06. Counted from the valence-band top, the runs put the level (+2/+1) at 0.11 eV and the level (+1/0) at 0.41 eV.", "An electron that might trap itself beside it wasn't sought. This Ga has no valence electron left to give once the defect's charge is 0, so at +2 the further holes are on the host's atoms, some of which may have formed a new bond. Only the nearest neighbours are listed, so longer bonds may be left out. An element's sites are numbered in the order in which the structure lists them. HSE06 often makes so wide a gap too narrow, by a few tenths of an eV or, in the widest, by over 2 eV, so levels may lie further from one edge or both than is given, and one just inside the true gap may be missed. The edges' error also passes into the formation energies of charged states, and of those with a shallow or localised carrier."]}, "run_times": {"this_property": ["Our DFT code, r²SCAN single point (40 atoms, 3×3×3 k-mesh): 7 s on 4 vCPUs (AMD EPYC).", "Our DFT code, HSE06 single point with band energies (40 atoms, 3×3×3 k-mesh, bands at 4 k-points): 1.7 min on 32 vCPUs (AMD EPYC).", "Our DFT code, r²SCAN single point with band energies (40 atoms, 32 k-points, bands at 4 k-points): 18 s on 4 vCPUs (AMD EPYC).", "Our DFT code, r²SCAN DFPT Γ-point phonons, permittivity and Born charges with their ground state (40 atoms, 3×3×3 k-mesh, 3×3×3 k-mesh for the density and further k-points of its own for the field's response): 2.6 min on 16 vCPUs (AMD EPYC).", "pydefect, finite-size charge corrections, 52 runs: 2 to 5 s each on 4 vCPUs (Intel Xeon), summing to 2.0 min.", "Its runs, timed or not, include those on the perfect crystal, and any on an element, but not those behind its hull of competing phases."]}}